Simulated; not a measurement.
{"formula": "FeAsP", "space_group": "Pmn2_1", "property": "orbital make-up of the electronic states", "method": {"name": "r²SCAN, with Löwdin's projections of the states", "program": "our DFT code", "known_error": "In our tests on 61 crystals, our DFT code and VASP agreed within 0.05 eV on a centre and 1 point on a share nine times in ten, but another choice of orbitals often changes a share by 10 to 60% of itself, and typically moves a centre by 0.1 eV, or by 0.3 for an early metal's d and 0.7 for a metal's p."}, "notes": ["Our DFT code projects the states on free atoms' orbitals, made orthogonal by Löwdin's method, and our own script averages over energy, so counts and shares are approximate.", "A shell's centre is the mean energy of the middle 80% of its filled states, over all its element's atoms, and its marks are the means around their 10% and 90% points. Its count includes its share of the bonds, so a formally empty shell has one too.", "Energies are from the valence-band top, and states are counted down to −12 eV, or −17 for As 4s, As 4p and P 3p. A shell may have gaps between its marks, so its centre is a mean and needn't be a level. Weight in a distant band can pull a mark far out, and the centre too.", "The shares of the highest filled and the lowest empty state are means over any states that are degenerate with them. Those within 0.3 eV can differ, since a flatter band nearby can outweigh that state.", "The rest of the states lies in shells that aren't named, such as most elements' outer s, or in no orbital, as between the atoms. Most metals' empty p shells aren't projected on, so their neighbours' counts and shares take in part of that weight.", "The remaining notes are on the crystal's structure and ground state.", "r²SCAN puts the magnetic metals Cr, Fe and Co too low in energy beside many of their compounds, so one that has been made can seem unstable, most of all where that element is among its competing phases."], "caution": "The crystal's structure or ground state is in some doubt; see the notes after the results.", "structure": {"cell": {"a": 2.796, "b": 5.808, "c": 5.088}, "sites": [["Fe", "2a", 0, 0.2355, 0], ["As", "2a", 0, 0.6192, 0.1627], ["P", "2a", 0, 0.8879, 0.8124]], "relaxed_in": "r²SCAN", "starting_structure": "a calculated one from the Open Quantum Materials Database"}, "values": {"filled_shells": {"Fe 3d": {"electrons_per_atom": 7.0, "centre_eV": -1.64, "lower_mark_eV": -4.2, "upper_mark_eV": -0.4}, "As 4s": {"electrons_per_atom": 1.7, "centre_eV": -10.96, "lower_mark_eV": -13.9, "upper_mark_eV": -5.3}, "As 4p": {"electrons_per_atom": 3.4, "centre_eV": -3.76, "lower_mark_eV": -8.8, "upper_mark_eV": -1.0}, "P 3p": {"electrons_per_atom": 3.4, "centre_eV": -3.81, "lower_mark_eV": -8.3, "upper_mark_eV": -1.2}}, "shares_within_0.3_eV_of_the_valence_band_top_percent": {"Fe 3d": 69, "As 4p": 18, "P 3p": 9, "the rest": 4}, "shares_within_0.3_eV_of_the_conduction_band_bottom_percent": {"Fe 3d": 78, "As 4p": 11, "P 3p": 8, "As 4s": 1, "the rest": 2}, "shares_of_the_highest_filled_state_percent": {"Fe 3d": 68, "As 4p": 21, "P 3p": 8, "the rest": 3}, "shares_of_the_lowest_empty_state_percent": {"Fe 3d": 80, "As 4p": 12, "P 3p": 6, "As 4s": 1, "the rest": 1}}, "ground_state": {"method": "r²SCAN", "program": "our DFT code", "energy_above_hull_meV_per_atom": 31, "magnetic_order": "none"}, "notes_on_the_results": {"notes": ["The remaining notes are on the crystal's structure and ground state.", "In r²SCAN, a gap as narrow as this crystal's is often half the real one, or less."]}, "run_times": {"this_property": ["Our DFT code, r²SCAN single point with density of states (6 atoms, 330 k-points, 2,200-point k-mesh for the density of states): 74 s on 4 vCPUs (AMD EPYC)."]}}